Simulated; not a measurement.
{"formula": "Ca2AuGa7", "space_group": "P4mm", "property": "relaxed structure and formation energy", "method": {"name": "r²SCAN", "program": "dft", "known_error": "On alloys and other crystals with few anions or none in our tests, it missed measured formation enthalpies by 0.05 eV per atom and volumes by 1.5% on average. Its competing phases and elements may have used any of our builds. Put on one zero, their energies agreed within 0.13 meV per atom in nine of ten, but about one magnetic run in fifty ended in another state."}, "notes": ["A learned potential took the relaxation's first steps, and DFT finished it. No distortion of lower symmetry was looked for, except any that an order of spins or orbitals brings, so the crystal may be unstable against one.", "The values with spin–orbit coupling rest on a further run, with no atom moved. All the others leave it out.", "The hull is built from a list of measured and predicted phases of these elements, in the same method. Most of those were relaxed by a learned potential and then loosely by DFT, which in a few left the potential's cell as it was.", "In our tests the cohesive energies of 22 transition metals missed by 0.4 eV per atom on average, and a compound carries its elements' errors in proportion.", "The states at the Fermi level are averaged over about 0.1 eV.", "A label such as Ca1 counts that element's sites, in the structure's order.", "The formation energy is relative to fcc Ca, fcc Au and α-Ga.", "The relaxed crystal is itself among the listed phases, one from the Materials Project."], "caution": "Some of these results are doubtful; see the notes after them.", "values": {"formation_energy_eV_per_atom": -0.499, "energy_above_hull_meV_per_atom": 0, "cohesive_energy_eV_per_atom": 3.24, "band_gap_eV": 0.0, "states_at_fermi_level_per_eV_per_atom": 0.21, "unenhanced_sommerfeld_coefficient_mJ_per_K2_per_mol_of_atoms": 0.48, "density_g_per_cm3": 6.44, "volume_Å3_per_atom": 19.73, "magnetic_order": "none", "formation_energy_with_spin_orbit_eV_per_atom": -0.506, "band_gap_with_spin_orbit_eV": 0.0, "states_at_fermi_level_with_spin_orbit_per_eV_per_atom": 0.2, "dimensions_of_bonding": 3, "is_polar": true, "nearest_neighbours_Å": {"Ga–Ga": 2.47, "Au–Ga": 2.51, "Ca–Ga": 3.2, "Ca–Au": 3.21}, "neighbours": {"Ca1": "16 Ga at 3.20 to 3.50 Å", "Ca2": "4 Au at 3.21 Å and 12 Ga (4 at 3.24, 4 at 3.50 and 4 at 3.54 Å)", "Au": "5 Ga (1 at 2.51 and 4 at 2.63 Å) and 4 Ca at 3.21 Å", "Ga1": "1 Au at 2.51 Å, 4 Ga at 2.61 Å and 4 Ca at 3.24 Å", "Ga2 and Ga3": "5 Ga at 2.47 to 2.60 Å and 4 Ca at 3.20 to 3.23 Å", "Ga4": "8 Ga (2 at 2.60, 2 at 2.61 and 4 at 2.97 Å) and 4 Ca (2 at 3.50 and 2 at 3.54 Å) [distorted cuboctahedron]", "Ga5": "6 Ga (2 at 2.60 and 4 at 2.97 Å), 2 Au at 2.63 Å and 4 Ca (2 at 3.45 and 2 at 3.50 Å) [distorted cuboctahedron]"}, "lowest_mixture_of_other_formulas": [{"formula": "CaGa4", "space_group": "I4/mmm", "share_of_atoms": 0.5, "formation_energy_eV_per_atom": -0.422, "structure_is_from": "the Materials Project"}, {"formula": "CaAuGa3", "space_group": "Cmcm", "share_of_atoms": 0.5, "formation_energy_eV_per_atom": -0.56, "structure_is_by_analogy": true}], "energy_above_that_mixture_meV_per_atom": -8}, "structure": {"cell": {"a": 4.2, "c": 11.185}, "sites": [["Ca", "1a", 0, 0, 0], ["Ca", "1b", 0.5, 0.5, 0.505], ["Au", "1a", 0, 0, 0.6141], ["Ga", "1a", 0, 0, 0.3898], ["Ga", "1b", 0.5, 0.5, 0.1136], ["Ga", "1b", 0.5, 0.5, 0.8929], ["Ga", "2c", 0.5, 0, 0.2507], ["Ga", "2c", 0.5, 0, 0.7555]], "relaxed_in": "r²SCAN", "before_relaxation": {"source": "a calculated one from the Materials Project", "space_group": "P4mm", "cell": {"a": 4.193, "c": 11.22}, "sites": [["Ca", "1a", 0, 0, 0], ["Ca", "1b", 0.5, 0.5, 0.4986], ["Au", "1a", 0, 0, 0.6109], ["Ga", "1a", 0, 0, 0.3866], ["Ga", "1b", 0.5, 0.5, 0.1114], ["Ga", "1b", 0.5, 0.5, 0.8919], ["Ga", "2c", 0.5, 0, 0.2482], ["Ga", "2c", 0.5, 0, 0.7527]]}}, "notes_on_the_results": {"notes": ["Learned potentials relaxed some other structures of this formula and put them higher, and DFT didn't calculate them, so one may still be lower. The nearest is in space group P-4m2, and is estimated to lie about 20 meV per atom higher.", "No moments survive from a start with parallel spins."]}, "run_times": {"relaxation_and_ground_state": ["The learned potential PET-MAD, first guess at the structure, which DFT may not use (10 atoms): 16 s on 4 vCPUs (AMD EPYC).", "r²SCAN single point, 4 runs (10 atoms): from 12 s (196 k-points, light settings) to 20 s (432 k-points) on 4 vCPUs (AMD EPYC), summing to 66 s.", "r²SCAN relaxation (10 atoms, 196 k-points, 7 steps): 12 s on 16 vCPUs (AMD EPYC).", "r²SCAN single point with band energies (10 atoms, 256 k-points, bands at 121 k-points): 12 s on 16 vCPUs (AMD EPYC).", "r²SCAN single point with density of states (10 atoms, 147 k-points, 1,176-point k-mesh for the density of states): 14 s on 16 vCPUs (AMD EPYC).", "r²SCAN+SOC single point with density of states (10 atoms, 147 k-points, 1,176-point k-mesh for the density of states): 48 s on 16 vCPUs (AMD EPYC).", "Together these used 28 vCPU-minutes."]}}